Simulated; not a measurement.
{"series": "On the (10-14) face of a dichloride of the CdCl₂ type, a metal atom takes 1 C₂H₅ in exchange for the surface's halide", "what_changes": "the compound", "about": "These values are gathered from the members' own records, and the series may have further members that aren't given here. A pair of members is compared in the methods that have both. The methods disagree on it if two put it in opposite orders, each by more than any stated margin, and it's otherwise too close to tell if one is within that margin. Signs are counted likewise. A percentage is null where the mean size is within the margin. Agreement between methods doesn't show that they're right.", "quantities": [{"quantity": "the energy to take up the last ligand from its acid, in eV", "methods_and_checks": ["A model of a step in thermal atomic layer etching. Materials and reagents are varied systematically, so this pair needn't be a known or workable etch. Each value is the energy of its equation's right side less the left, so a large positive one is a very unfavourable step. What isn't in square brackets is a gas. Each gas is the one written molecule, though some would condense or form dimers, as those of Al and Ga do strongly. Plane-wave PAW DFT, with no zero-point terms. Learned potentials proposed the structures, r²SCAN+rVV10 converged them, and any other method is a single point on those. RPBE has no dispersion term, so can put a state that dispersion binds, as it does a large adsorbed molecule, far too high. This sort missed our check against the temperatures at which chlorosilanes and TiCl₄ begin to etch fluoride powders, which tests only an order. Over 17 cases, the energy of an atom's whole removal from one flat face in r²SCAN+rVV10 put 28 of 38 like pairs (74%) in the measured order, where the mark was 75% and chance gives 50%. Those cases rest on seven slabs, and no other ligand or sort of surface was tested. With two or more ligands on the atom, one search alone can miss a far lower form. "], "members": [{"member": "CoCl₂", "note": "[surface] + C₂H₆ → [Co with 1 C₂H₅] + HCl. In r²SCAN+rVV10 another spin of the surface lies within 0.3 eV, which the other methods didn't calculate and may prefer. In the surface with 1 C₂H₅ on its Co atom and 1 Cl fewer, the gap has all but closed in r²SCAN+rVV10, and the methods can differ much over that. HSE06-D3(BJ) is less sure here. Its own record lists a doubt.", "r²SCAN+rVV10": 2.43, "HSE06-D3(BJ)": 3.27, "rev-vdW-DF2": 1.35, "RPBE": 1.76}, {"member": "MgCl₂", "note": "[surface] + C₂H₆ → [Mg with 1 C₂H₅] + HCl.", "r²SCAN+rVV10": 2.93, "HSE06-D3(BJ)": 2.87, "rev-vdW-DF2": 2.78, "RPBE": 2.91, "ωB97M-V": 2.86}, {"member": "MnCl₂", "note": "[surface] + C₂H₆ → [Mn with 1 C₂H₅] + HCl.", "r²SCAN+rVV10": 2.74, "HSE06-D3(BJ)": 2.71, "rev-vdW-DF2": 2.58, "RPBE": 2.72, "ωB97M-V": 2.7}, {"member": "NiCl₂", "note": "[surface] + C₂H₆ → [Ni with 1 C₂H₅] + HCl. In r²SCAN+rVV10 another spin of the surface lies within 0.3 eV, which the other methods didn't calculate and may prefer. HSE06-D3(BJ), RPBE and rev-vdW-DF2 are less sure here.", "HSE06-D3(BJ)": 2.52}]}, {"quantity": "the energy for the atom to leave with its ligands, in eV", "methods_and_checks": ["A model of a step in thermal atomic layer etching. Materials and reagents are varied systematically, so this pair needn't be a known or workable etch. Each value is the energy of its equation's right side less the left, so a large positive one is a very unfavourable step. What isn't in square brackets is a gas. Each gas is the one written molecule, though some would condense or form dimers, as those of Al and Ga do strongly. Plane-wave PAW DFT, with no zero-point terms. Learned potentials proposed the structures, r²SCAN+rVV10 converged them, and any other method is a single point on those. RPBE has no dispersion term, so can put a state that dispersion binds, as it does a large adsorbed molecule, far too high. This sort missed our check against the temperatures at which chlorosilanes and TiCl₄ begin to etch fluoride powders, which tests only an order. Over 17 cases, the energy of an atom's whole removal from one flat face in r²SCAN+rVV10 put 28 of 38 like pairs (74%) in the measured order, where the mark was 75% and chance gives 50%. Those cases rest on seven slabs, and no other ligand or sort of surface was tested. With two or more ligands on the atom, one search alone can miss a far lower form. "], "members": [{"member": "CoCl₂", "note": "[Co with 1 C₂H₅] → [vacancy] + CoCl(C₂H₅). In r²SCAN+rVV10 another spin of the surface lies within 0.3 eV, which the other methods didn't calculate and may prefer. In the surface with 1 C₂H₅ on its Co atom and 1 Cl fewer, the gap has all but closed in r²SCAN+rVV10, and the methods can differ much over that. In r²SCAN+rVV10 another spin of CoCl(C₂H₅) lies within 0.3 eV, which the other methods didn't calculate and may prefer. HSE06-D3(BJ) is less sure here. Its own record lists a doubt.", "r²SCAN+rVV10": 2.38, "HSE06-D3(BJ)": 1.73, "rev-vdW-DF2": 2.63, "RPBE": 0.99}, {"member": "MgCl₂", "note": "[Mg with 1 C₂H₅] → [vacancy] + MgCl(C₂H₅).", "r²SCAN+rVV10": 2.88, "HSE06-D3(BJ)": 2.93, "rev-vdW-DF2": 2.52, "RPBE": 1.33, "ωB97M-V": 2.86}, {"member": "MnCl₂", "note": "[Mn with 1 C₂H₅] → [vacancy] + MnCl(C₂H₅).", "r²SCAN+rVV10": 2.28, "rev-vdW-DF2": 1.84, "RPBE": 0.47, "ωB97M-V": 2.59}, {"member": "NiCl₂", "note": "[Ni with 1 C₂H₅] → [vacancy] + NiCl(C₂H₅). In r²SCAN+rVV10 another spin of the surface lies within 0.3 eV, which the other methods didn't calculate and may prefer. In r²SCAN+rVV10 another spin of NiCl(C₂H₅) lies within 0.3 eV, which the other methods didn't calculate and may prefer. The Ni ion's spin changes, on which methods differ much. HSE06-D3(BJ), RPBE and rev-vdW-DF2 are less sure here.", "r²SCAN+rVV10": 2.57, "HSE06-D3(BJ)": 2.68, "rev-vdW-DF2": 1.79, "RPBE": 0.28}]}, {"quantity": "the energy of the whole removal from this site, in eV", "methods_and_checks": ["A model of a step in thermal atomic layer etching. Materials and reagents are varied systematically, so this pair needn't be a known or workable etch. Each value is the energy of its equation's right side less the left, so a large positive one is a very unfavourable step. What isn't in square brackets is a gas. Each gas is the one written molecule, though some would condense or form dimers, as those of Al and Ga do strongly. Plane-wave PAW DFT, with no zero-point terms. Learned potentials proposed the structures, r²SCAN+rVV10 converged them, and any other method is a single point on those. RPBE has no dispersion term, so can put a state that dispersion binds, as it does a large adsorbed molecule, far too high. This sort missed our check against the temperatures at which chlorosilanes and TiCl₄ begin to etch fluoride powders, which tests only an order. Over 17 cases, the energy of an atom's whole removal from one flat face in r²SCAN+rVV10 put 28 of 38 like pairs (74%) in the measured order, where the mark was 75% and chance gives 50%. Those cases rest on seven slabs, and no other ligand or sort of surface was tested. With two or more ligands on the atom, one search alone can miss a far lower form. "], "members": [{"member": "CoCl₂", "note": "[surface] + C₂H₆ → [vacancy] + CoCl(C₂H₅) + HCl. In r²SCAN+rVV10 another spin of CoCl(C₂H₅) lies within 0.3 eV, which the other methods didn't calculate and may prefer. HSE06-D3(BJ) is less sure here. Its own record lists a doubt.", "r²SCAN+rVV10": 4.8, "HSE06-D3(BJ)": 5.0, "rev-vdW-DF2": 3.98, "RPBE": 2.75, "ωB97M-V": 5.13}, {"member": "MgCl₂", "note": "[surface] + C₂H₆ → [vacancy] + MgCl(C₂H₅) + HCl.", "r²SCAN+rVV10": 5.81, "HSE06-D3(BJ)": 5.81, "rev-vdW-DF2": 5.3, "RPBE": 4.23, "ωB97M-V": 5.73}, {"member": "MnCl₂", "note": "[surface] + C₂H₆ → [vacancy] + MnCl(C₂H₅) + HCl.", "r²SCAN+rVV10": 5.02, "HSE06-D3(BJ)": 5.18, "rev-vdW-DF2": 4.43, "RPBE": 3.19, "ωB97M-V": 5.29}, {"member": "NiCl₂", "note": "[surface] + C₂H₆ → [vacancy] + NiCl(C₂H₅) + HCl. In r²SCAN+rVV10 another spin of NiCl(C₂H₅) lies within 0.3 eV, which the other methods didn't calculate and may prefer. The Ni ion's spin changes, on which methods differ much. RPBE and rev-vdW-DF2 are less sure here.", "r²SCAN+rVV10": 5.04, "HSE06-D3(BJ)": 5.2, "rev-vdW-DF2": 3.82, "RPBE": 2.75, "ωB97M-V": 5.35}], "agreement": {"margin": 0.03, "all methods but RPBE": {"on_each_member's_sign": {"agree": 4, "disagree": 0}, "on_each_pair's_order": {"agree": 4, "disagree": 2}}, "all methods": {"on_each_member's_sign": {"agree": 4, "disagree": 0}, "on_each_pair's_order": {"agree": 4, "disagree": 2}}, "HSE06-D3(BJ) against r²SCAN+rVV10": {"on_each_member's_sign": {"agree": 4, "disagree": 0}, "on_each_pair's_order": {"agree": 5, "disagree": 0, "too_close_to_tell": 1}, "mean_difference": 0.13, "mean_absolute_difference_as_percent_of_the_mean_size": 2.5, "mean_absolute_difference_in_changes_between_members_as_percent_of_their_mean_size": 19.7}, "rev-vdW-DF2 against r²SCAN+rVV10": {"on_each_member's_sign": {"agree": 4, "disagree": 0}, "on_each_pair's_order": {"agree": 4, "disagree": 1, "too_close_to_tell": 1}, "mean_difference": -0.785, "mean_absolute_difference_as_percent_of_the_mean_size": 15.2, "mean_absolute_difference_in_changes_between_members_as_percent_of_their_mean_size": 77.4}, "ωB97M-V against r²SCAN+rVV10": {"on_each_member's_sign": {"agree": 4, "disagree": 0}, "on_each_pair's_order": {"agree": 5, "disagree": 0, "too_close_to_tell": 1}, "mean_difference": 0.208, "mean_absolute_difference_as_percent_of_the_mean_size": 4.8, "mean_absolute_difference_in_changes_between_members_as_percent_of_their_mean_size": 41.6}, "RPBE against r²SCAN+rVV10": {"on_each_member's_sign": {"agree": 4, "disagree": 0}, "on_each_pair's_order": {"agree": 4, "disagree": 0, "too_close_to_tell": 2}, "mean_difference": -1.94, "mean_absolute_difference_as_percent_of_the_mean_size": 37.5, "mean_absolute_difference_in_changes_between_members_as_percent_of_their_mean_size": 77.0}}}, {"quantity": "the energy of the whole removal from the bulk crystal, in eV", "methods_and_checks": ["A model of a step in thermal atomic layer etching. Materials and reagents are varied systematically, so this pair needn't be a known or workable etch. Each value is the energy of its equation's right side less the left, so a large positive one is a very unfavourable step. What isn't in square brackets is a gas. Each gas is the one written molecule, though some would condense or form dimers, as those of Al and Ga do strongly. Plane-wave PAW DFT, with no zero-point terms. Learned potentials proposed the structures, r²SCAN+rVV10 converged them, and any other method is a single point on those. RPBE has no dispersion term, so can put a state that dispersion binds, as it does a large adsorbed molecule, far too high. This sort missed our check against the temperatures at which chlorosilanes and TiCl₄ begin to etch fluoride powders, which tests only an order. Over 17 cases, the energy of an atom's whole removal from one flat face in r²SCAN+rVV10 put 28 of 38 like pairs (74%) in the measured order, where the mark was 75% and chance gives 50%. Those cases rest on seven slabs, and no other ligand or sort of surface was tested. With two or more ligands on the atom, one search alone can miss a far lower form. "], "members": [{"member": "CoCl₂", "note": "[Co's share of the crystal] + C₂H₆ → CoCl(C₂H₅) + HCl. In r²SCAN+rVV10 another spin of CoCl(C₂H₅) lies within 0.3 eV, which the other methods didn't calculate and may prefer. Its own record lists a doubt.", "r²SCAN+rVV10": 4.25, "HSE06-D3(BJ)": 4.33, "rev-vdW-DF2": 3.75, "RPBE": 2.64, "ωB97M-V": 4.4}, {"member": "MgCl₂", "note": "[Mg's share of the crystal] + C₂H₆ → MgCl(C₂H₅) + HCl.", "r²SCAN+rVV10": 5.13, "HSE06-D3(BJ)": 5.11, "rev-vdW-DF2": 4.65, "RPBE": 3.78, "ωB97M-V": 5.04}, {"member": "MnCl₂", "note": "[Mn's share of the crystal] + C₂H₆ → MnCl(C₂H₅) + HCl.", "r²SCAN+rVV10": 4.5, "HSE06-D3(BJ)": 4.58, "rev-vdW-DF2": 4.01, "RPBE": 2.98, "ωB97M-V": 4.67}, {"member": "NiCl₂", "note": "[Ni's share of the crystal] + C₂H₆ → NiCl(C₂H₅) + HCl. In r²SCAN+rVV10 another spin of NiCl(C₂H₅) lies within 0.3 eV, which the other methods didn't calculate and may prefer. The Ni ion's spin changes, on which methods differ much.", "r²SCAN+rVV10": 4.23, "HSE06-D3(BJ)": 4.46, "rev-vdW-DF2": 3.1, "RPBE": 2.25, "ωB97M-V": 4.5}], "agreement": {"margin": 0.03, "all methods but RPBE": {"on_each_member's_sign": {"agree": 4, "disagree": 0}, "on_each_pair's_order": {"agree": 5, "disagree": 1}}, "all methods": {"on_each_member's_sign": {"agree": 4, "disagree": 0}, "on_each_pair's_order": {"agree": 5, "disagree": 1}}, "HSE06-D3(BJ) against r²SCAN+rVV10": {"on_each_member's_sign": {"agree": 4, "disagree": 0}, "on_each_pair's_order": {"agree": 5, "disagree": 0, "too_close_to_tell": 1}, "mean_difference": 0.0925, "mean_absolute_difference_as_percent_of_the_mean_size": 2.3, "mean_absolute_difference_in_changes_between_members_as_percent_of_their_mean_size": 25.4}, "rev-vdW-DF2 against r²SCAN+rVV10": {"on_each_member's_sign": {"agree": 4, "disagree": 0}, "on_each_pair's_order": {"agree": 5, "disagree": 0, "too_close_to_tell": 1}, "mean_difference": -0.65, "mean_absolute_difference_as_percent_of_the_mean_size": 14.4, "mean_absolute_difference_in_changes_between_members_as_percent_of_their_mean_size": 66.4}, "ωB97M-V against r²SCAN+rVV10": {"on_each_member's_sign": {"agree": 4, "disagree": 0}, "on_each_pair's_order": {"agree": 5, "disagree": 0, "too_close_to_tell": 1}, "mean_difference": 0.125, "mean_absolute_difference_as_percent_of_the_mean_size": 3.8, "mean_absolute_difference_in_changes_between_members_as_percent_of_their_mean_size": 37.3}, "RPBE against r²SCAN+rVV10": {"on_each_member's_sign": {"agree": 4, "disagree": 0}, "on_each_pair's_order": {"agree": 5, "disagree": 0, "too_close_to_tell": 1}, "mean_difference": -1.62, "mean_absolute_difference_as_percent_of_the_mean_size": 35.7, "mean_absolute_difference_in_changes_between_members_as_percent_of_their_mean_size": 67.1}}}]}